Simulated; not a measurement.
{"formula": "CrN6H18I7", "space_group": "C2/m", "property": "band gap and magnetic moments under pressure", "method": {"name": "r²SCAN+U+rVV10 (U = 1 eV on Cr), from cells of slightly less and more volume with the shape and atoms relaxed, at 0 K", "program": "dft", "known_error": "In our tests of r²SCAN on nine mostly stiff crystals without moments, the gap's dE/d ln V was on average 1.0 eV from the measured one and its dE/dP 7 meV per GPa, though a soft crystal's error per GPa can be many times that, and those tests say nothing of a magnet's slopes."}, "notes": ["Its molecules, chains or layers are only weakly bound to one another, so the modulus, and any slope per GPa, is rough.", "The slopes leave out spin–orbit coupling, which can change them.", "The remaining notes are on the crystal's structure and ground state.", "In our tests on oxides, the gap in r²SCAN with a U missed measured ones by 0.5 eV on average, and was about as often too wide as too narrow.", "With spin–orbit coupling a gap in r²SCAN+U+rVV10 is usually too narrow, so it needn't be nearer the real one than the gap without.", "r²SCAN+U+rVV10 can choose the wrong magnetic order, or give one to a crystal that really has none."], "caution": "Some of these results are doubtful; see the notes after them.", "values": {"gap_slope_with_pressure_meV_per_GPa": -66.0, "gap_slope_with_log_volume_eV": 1.01, "least_direct_gap_slope_with_log_volume_eV": 1.02, "log_moment_slope_with_log_volume": 0.03, "hydrostatic_bulk_modulus_GPa": 15.2}, "structure": {"cell": {"a": 15.929, "b": 7.78, "c": 9.446, "beta": 121.93}, "sites": [["Cr", "2a", 0, 0, 0], ["N", "4i", 0.1422, 0, 0.0443], ["N", "8j", 0.0437, 0.1923, 0.1803], ["H", "4i", 0.1948, 0, 0.1699], ["H", "8j", 0.014, 0.2682, 0.839], ["H", "8j", 0.0929, 0.2761, 0.1783], ["H", "8j", 0.0774, 0.1511, 0.301], ["H", "8j", 0.1585, 0.1044, -0.0024], ["I", "2d", 0, 0.5, 0.5], ["I", "4i", 0.1021, 0, 0.6262], ["I", "4i", 0.3116, 0, 0.4864], ["I", "4i", 0.3339, 0, 0.9575]], "relaxed_in": "r²SCAN+U+rVV10 (U = 1 eV on Cr)", "starting_structure": "a calculated one from the Materials Project"}, "ground_state": {"method": "r²SCAN+U+rVV10", "program": "dft", "energy_above_hull_meV_per_atom": 18, "band_gap_eV": 1.73, "band_gap_with_spin_orbit_eV": 1.56, "magnetic_order": "ferromagnetic", "kind_of_order_is_decided_in_this_method": false}, "notes_on_the_results": {"notes": ["With 2% less and more volume (steps of 0.02 in ln V), and the shape and atoms relaxed, in the same magnetic order, the pressure changes by +0.32 and −0.29 GPa, which is a bulk modulus of 15.2 GPa. Each 1% of volume changes a by 0.22%, b by 0.43% and c by 0.51%, and the angles too.", "The r²SCAN+U+rVV10 gap changes by −20 meV when squeezed and by +20 meV when stretched, so dE/d ln V is 1.01 eV and dE/dP is −66.0 meV per GPa.", "The gap stays direct, so the least direct gap has nearly the same slope.", "The integral of the spin density's size, which is 0.11 μB per atom, changes by −0.07% when squeezed and by +0.07% when stretched, so d ln m/d ln V is 0.03. The net moment doesn't change.", "Its elastic constants didn't settle whether the structure is mechanically stable, and these results are for it with its symmetry kept.", "The remaining notes are on the crystal's structure and ground state.", "The magnetic order is undecided, since the lowest states are too close to rank with confidence. The spins lie 7.8 Å or more apart and hardly couple, so they would be paramagnetic at all but the lowest temperatures."]}, "run_times": {"this_property": ["r²SCAN+U+rVV10 relaxation in a fixed cell, 7 runs (32 atoms, 96 k-points, spin-polarised): from 48 s (4 steps) to 1.9 min (6 steps) on 16 vCPUs (Intel Xeon), summing to 9.8 min.", "r²SCAN+U+rVV10 single point with band energies, 3 runs (32 atoms, 96 k-points, bands at 28 k-points, spin-polarised): 28 to 32 s each on 16 vCPUs (Intel Xeon), summing to 91 s.", "Together these used 3.0 vCPU-hours."]}}